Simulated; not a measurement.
{"formula": "Sr3TaAs3O", "space_group": "Pnma", "property": "large polarons", "method": {"name": "r²SCAN+rVV10, by Fröhlich's model and Feynman's solution of it, from the band masses, the Born charges and the vibrations at Γ, with the response to a field in r²SCAN", "program": "dft", "known_error": "In our tests on six simple semiconductors and halides, the electrons' coupling lay within 20% of the value that follows from measurements in five (listed by Devreese, arXiv:cond-mat/0004497) and was half of it in CuCl (whose measured phonon we took from memory), and holes, edges of d or f bands and compounds of Pb, Bi or Po weren't tested."}, "notes": ["Spin–orbit coupling is left out. Where an edge is made of the levels of Ta or As, other than s levels, it can change that carrier's mass severalfold, and the other values change with the mass.", "Masses are in electron masses, at the polar phonons' energy from each band edge, and α is the Fröhlich coupling. The model leaves out short-range forces, which can trap a carrier whatever its α.", "Here k is in the reciprocal vectors of the cell that is given.", "The remaining notes are on the crystal's structure and ground state.", "The gap in r²SCAN+rVV10 is typically 20 to 30% too narrow, by our tests."], "structure": {"cell": {"a": 6.392, "b": 10.68, "c": 12.94}, "sites": [["Sr", "4c", 0.2321, 0.25, 0.1287], ["Sr", "8d", 0.2471, 0.5436, 0.3717], ["Ta", "4c", 0.1584, 0.25, 0.5488], ["As", "4c", 0.2366, 0.25, 0.3642], ["As", "8d", 0.2378, 0.5481, 0.1238], ["O", "4c", 0.3657, 0.25, 0.9456]], "relaxed_in": "r²SCAN+rVV10", "starting_structure": "a measured one from the Crystallography Open Database"}, "values": {"electron_frohlich_coupling": 1.24, "electron_polaron_binding_meV": 31, "electron_polaron_mass_m_e": 0.75, "hole_frohlich_coupling": 1.61, "hole_polaron_binding_meV": 41, "hole_polaron_mass_m_e": 1.3, "mean_longitudinal_polar_phonon_meV": 25}, "ground_state": {"method": "r²SCAN+rVV10", "program": "dft", "energy_above_hull_meV_per_atom": 0, "magnetic_order": "none"}, "notes_on_the_results": {"notes": ["ε∞ is 6.67 and ε₀ is 11.8, and 1/ε∞ − 1/ε₀, as a mean over directions, is 0.0657. The longitudinal polar modes that screen most lie between 16 and 44 meV.", "Electrons, at a point near k = (0, 0.35, 0.16): the conductivity mass is 0.60, and α uses ⟨√m⟩² = 0.61. Summed over the polar modes, α is 1.24, and with a mean phonon of 25 meV the length √(ħ/2mω) is 15.8 Å. The polaron is bound by 31.2 meV, and its mass is 0.75.", "Holes, at a point near k = (0, 0.17, 0): the conductivity mass is 0.93, and α uses ⟨√m⟩² = 1.1. Summed over the polar modes, α is 1.61, and with a mean phonon of 25 meV the length √(ħ/2mω) is 12.0 Å. The polaron is bound by 40.9 meV, and its mass is 1.3. With the band's anisotropy, the coupling is taken to add to the polaron's mass as α = 1.94 would in a round band. By direction and band, the masses run from about 0.59 to 3.4 or more, so one mass stands for them only roughly."]}, "run_times": {"this_property": ["r²SCAN+rVV10 finite-difference Γ-point phonons with their ground state (32 atoms, 24 k-points): 8.0 min on 16 vCPUs (AMD EPYC).", "r²SCAN DFPT permittivity and Born charges with their ground state (32 atoms, 24 k-points, further k-points of its own for the field's response): 85 s on 16 vCPUs (AMD EPYC).", "r²SCAN+rVV10 single point with band energies, 2 runs (32 atoms, 12 k-points): 1.8 min (bands at 204 k-points) and 1.8 min (bands at 99 k-points) on 16 vCPUs (AMD EPYC).", "r²SCAN+rVV10 single point with band energies, 2 runs (32 atoms, 12 k-points, bands at 1 k-point): 26 s each on 4 vCPUs (AMD EPYC).", "Together these used 3.5 vCPU-hours."]}}